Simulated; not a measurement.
{"formula": "In7AlP8", "space_group": "F-43m", "property": "vacancy", "of": {"defect": "P vacancy", "site": ["P", "16e", 0.875, 0.875, 0.875], "charge": 0}, "method": {"name": "r²SCAN+rVV10 supercell, relaxed in a fixed cell", "program": "dft", "known_error": "In 25 pure metals the vacancy's energy was 0.3 eV from the measured one on average and up to 1.1 eV off, and five vacancies other than O's in compounds with a gap were 0.2 to 1.1 eV too low; no alloy or metallic compound was checked, and of magnetic compounds only two oxides, whose O vacancies were 0.3 and 0.9 eV too high."}, "notes": ["It is in a supercell of 64 atoms that repeats every 11.7 Å.", "In the compound the chemical potential of P is at most its element's, and wherever it is lower, the vacancy costs less by as much.", "Only the neutral defect was calculated, though in a crystal with a gap a charged one may cost less.", "An element's sites are numbered in the order in which the structure lists them.", "The remaining notes are on the crystal's structure and ground state.", "The gap in r²SCAN+rVV10 is typically 20 to 30% too narrow, by our tests."], "values": {"formation_energy_with_its_atom_put_in_its_element_eV": 2.93, "the_same_with_no_atom_moved_eV": 3.44, "element_as": "black P (space group Cmce; measured enthalpies usually start from red P or else from white P, which lies higher)", "change_of_net_moment_muB": 1.0}, "structure": {"cell": {"a": 11.663}, "sites": [["In", "4a", 0, 0, 0], ["In", "24g", 0.0006, 0.25, 0.25], ["Al", "4b", 0.5, 0.5, 0.5], ["P", "16e", 0.3806, 0.3806, 0.3806], ["P", "16e", 0.875, 0.875, 0.875]], "relaxed_in": "r²SCAN+rVV10", "starting_structure": "an ordered model of a disordered alloy, made by putting other elements into a structure from the Materials Project or the Crystallography Open Database and relaxing it with the learned potential PET-OMat"}, "ground_state": {"method": "r²SCAN+rVV10", "program": "dft", "energy_above_hull_meV_per_atom": 9, "magnetic_order": "none"}, "notes_on_the_results": {"notes": ["Of the sites that DFT relaxed, the cheapest is P2.", "Relaxing moves the nearest atoms: 4 In by 0.24 to 0.50 Å inwards. The distances that shorten by 0.4 Å or more, to under 3.6 Å, are 3 In–In from 4.12 to 3.49 Å.", "The crystal's gap in r²SCAN+rVV10 is 1.35 eV, and the vacancy leaves 1.0 electrons in it, about 0.9 eV above the valence band, and 1.0 empty states in it, about 1.1 eV above the valence band. Further empty levels lie down to about 0.2 eV under the conduction band.", "The final run's finer k-points raised the vacancy's energy by 0.15 eV, which is included. A learned potential (PET-OMat) gave DFT its first guesses, and found no other low minimum by pushing the atoms around this vacancy. From the undistorted crystal, DFT reached the same energy. Also relaxed: P1, 0.51 eV higher (its largest move is Al's 0.51 Å, its shortest new contact is In–In at 3.43 Å and its highest filled level lies about 1.0 eV above the valence band)."]}, "run_times": {"this_property": ["The learned potential PET-OMat, relaxations of a supercell with a vacancy (63 atoms, 2 defect positions): 31 s on 16 vCPUs (AMD EPYC).", "r²SCAN+rVV10 relaxation in a fixed cell, 9 runs (4 k-points): from 15 s (64 atoms, 4 steps) to 24 s (63 atoms, 8 steps) on 16 vCPUs (AMD EPYC), summing to 3.1 min.", "r²SCAN+rVV10 single point, 11 runs (63 atoms, spin-polarised): from 17 s (4 k-points) to 68 s (3×3×3 k-mesh) on 16 vCPUs (AMD EPYC), summing to 4.5 min.", "r²SCAN+rVV10 single point, 2 runs (16 atoms): 7 s (16 k-points) and 14 s (108 k-points) on 4 vCPUs (AMD EPYC).", "Together these used 2.2 vCPU-hours.", "Its runs, timed or not, include those on the perfect crystal, but not any shared ones behind its element's energy."]}}